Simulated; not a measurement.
{"formula": "TlMgTiCl6", "space_group": "Cc", "property": "a calculation that gave no result", "of": {"calculation": "magnetocrystalline anisotropy", "settings": {"functional": "r2SCAN", "self-consistent": false}}, "method": {"name": "magnetocrystalline anisotropy, for the crystal as relaxed in r²SCAN+U+rVV10 (U = 1.4 eV on Ti)", "program": "dft"}, "notes": ["The remaining notes are on the crystal's structure and ground state.", "The crystal's structure is within 0.1 Å of space group P-31c.", "In our tests on five chlorides and bromides, the gap in r²SCAN with a U was up to 1.5 eV too narrow.", "r²SCAN+U+rVV10 can choose the wrong magnetic order, or give one to a crystal that really has none.", "A U can give moments to a compound with one d electron that really has none, as it does the metal SrVO₃, and VO₂, whose ions really pair.", "With a U, an order of the d orbitals can distort a crystal far more than it really does."], "caution": "The crystal's structure or ground state is in some doubt; see the notes after the results.", "structure": {"cell": {"a": 6.427, "b": 11.132, "c": 13.768, "beta": 90.06}, "sites": [["Tl", "4a", 0, 0.0003, 0], ["Mg", "4a", 0.0058, 0.3348, 0.75], ["Ti", "4a", 0.0021, 0.3328, 0.25], ["Cl", "4a", 0.1266, 0.4973, 0.1463], ["Cl", "4a", 0.1844, 0.1873, 0.1491], ["Cl", "4a", 0.1941, 0.1845, 0.6484], ["Cl", "4a", 0.3124, 0.3143, 0.3512], ["Cl", "4a", 0.3183, 0.3115, 0.8538], ["Cl", "4a", 0.3745, 0.0047, 0.8513]], "relaxed_in": "r²SCAN+U+rVV10 (U = 1.4 eV on Ti)", "starting_structure": "a calculated one from the Alexandria database"}, "ground_state": {"method": "r²SCAN+U+rVV10", "program": "dft", "energy_above_hull_meV_per_atom": 22, "magnetic_order": "ferromagnetic", "kind_of_order_is_decided_in_this_method": false}, "notes_on_the_results": {"notes": ["The anisotropy is not settled, since second variation couldn't be solved, and self-consistent runs alone aren't made for an order of so low a symmetry. The finest k-mesh has 30 points, with a smearing of 0.05 eV.", "The remaining notes are on the crystal's structure and ground state.", "The crystal's relaxation began in space group P-31c with 18 atoms in the primitive cell, and didn't keep that symmetry.", "The magnetic order is undecided, since the lowest states are too close to rank with confidence.", "The gap depends on the order: in r²SCAN+U+rVV10 and on the same k-points, another state, with opposed spins and no net moment, has a gap that is 0.07 eV wider."]}, "run_times": {"this_calculation": ["r²SCAN single point with force-theorem magnetic anisotropy, stopped by an error (18 atoms, 24 k-points, spin-polarised): 3.1 min on 16 vCPUs (Intel Xeon).", "r²SCAN single point (18 atoms, 24 k-points, spin-polarised): 63 s on 4 vCPUs (AMD EPYC).", "r²SCAN single point (18 atoms, 30 k-points, spin-polarised): 53 s on 16 vCPUs (Intel Xeon).", "pymatgen, Ewald sums of magnetic dipoles: 1 s on 4 vCPUs (Intel Xeon).", "Together these used 68 vCPU-minutes."]}}